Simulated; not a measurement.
{"formula": "Sr2Pt4Zn3Sb", "space_group": "P-4m2", "property": "optical response and colour of a metal", "method": {"name": "r²SCAN", "program": "dft", "known_error": "In our tests on 21 metals, its reflectance near 633 nm missed the measured one by 4 percentage points in the median, but by 19 to 28 in copper, TiN and AuAl₂, and in an earlier test by 38 in VN."}, "notes": ["The spectrum is that of independent particles, without local fields or spin–orbit coupling. The free electrons' damping isn't calculated, but taken as 0.1 eV. The transitions between bands are smeared by 0.1 eV, and their lifetimes, which would smooth peaks and dips, are left out.", "A reflectance is a flat surface's at normal incidence, and the colour is that of its mirror reflection in daylight. They and ε are means over polarisations. The film is free-standing and has that mean ε, and the sunlight is AM1.5G. The sphere is far smaller than the wavelength, and a value for a range is a mean over photon energy.", "The lowest plasmon is taken as the first energy at which ε₁ rises through zero with an ε₂ under 2, or under 5 if that zero is sharp. The strongest peak of energy loss can lie far higher. Over 8 eV ε₁ often grazes zero, so the plasmon can be many eV wide, and another zero could have counted. Its energy hasn't been tested against measurement."], "structure": {"cell": {"a": 4.392, "c": 10.529}, "sites": [["Sr", "2g", 0, 0.5, 0.2354], ["Pt", "1a", 0, 0, 0], ["Pt", "1b", 0.5, 0.5, 0], ["Pt", "2g", 0, 0.5, 0.6353], ["Zn", "1c", 0.5, 0.5, 0.5], ["Zn", "2g", 0, 0.5, 0.8748], ["Sb", "1d", 0, 0, 0.5]], "relaxed_in": "r²SCAN", "starting_structure": "a calculated one from the Alexandria database"}, "values": {"unscreened_plasma_energy_of_free_electrons_eV": 4.15, "least_unscreened_plasma_energy_over_polarisations_eV": 2.8, "polarisation_of_plasmon_and_onset": "across c", "lowest_plasmon_eV": 11.89, "interband_onset_eV": null, "reflectance_percent": {"450 nm": 52, "550 nm": 60, "633 nm": 61, "650 nm": 62}, "permittivity_at_633_nm": {"ε1": -7.7, "ε2": 17}, "interband_ε2": {"0.5 eV": 62, "0.75 eV": 54, "1 eV": 29, "1.25 eV": 26, "1.5 eV": 29, "2 eV": 16, "3 eV": 8.8, "5 eV": 5.6}, "plasmonic_quality_−ε1/ε2_at_633_nm": 0.46, "colour_CIELAB": {"L*": 82, "a*": 0, "b*": 7, "C*": 7}, "sunlight_absorbed_by_an_opaque_piece_percent": 37, "daylight_through_a_10_nm_film_percent": 30, "width_of_hyperbolic_range_eV": 0.0, "absorption_of_a_small_sphere_in_water_um2_per_um3": {"400 to 700 nm": 23, "700 to 1350 nm": 5.0}, "mean_interband_ε2_from_800_to_2500_nm": 38}, "ground_state": {"method": "r²SCAN", "program": "dft", "energy_above_hull_meV_per_atom": 99, "magnetic_order": "none"}, "notes_on_the_results": {"notes": ["The free electrons' plasma energy is 4.15 eV (4.7 across c and 2.8 along c). The plasmon is given for light polarised across c, where the crystal conducts best. That polarisation's ε₁ first rises through zero at 4.96 eV, but with an ε₂ of 4.3 that is too damped to count as a plasmon. With such a loss a zero counts only if its width is under a fifth of its energy, and this one's width is more than that energy. The lowest zero that is sharp, or has little loss, is the plasmon at 11.89 eV.", "For light polarised across c, the ε₂ of the transitions between bands is already over 1 at 0.3 eV, the lowest energy that is looked at, so no onset is given. A clear window, in which it stays under 1 just above the plasmon, is looked for only where the plasmon lies under 5 eV.", "At 633 nm, depending on the polarisation, it reflects 59% across c and 66% along c, a contrast of 7 points.", "The absorption of a small sphere of it in water has no strong, clear peak between 0.5 and 5 eV, but rises to 65 μm² per μm³ by 5 eV. The sphere's plasmon needs ε₁ near −3.5 and a small ε₂.", "From 5.50 eV to 7.05 eV, ε₁ is negative for one polarisation and positive for another, and that is the widest of several such stretches. But to count as hyperbolic it has to be larger in size than ε₂ in both, and no such range is 0.05 eV wide. Within that stretch it comes nearest at 6.24 eV, where ε is 0.82 + 4.1i across c and −1.4 + 3.9i along c."]}, "run_times": {"this_property": ["r²SCAN single point with independent-particle optics (10 atoms, 294 k-points, 147-point k-mesh for the optics, 162 bands, k·p interpolation between the k-points): 2.8 min on 4 vCPUs (Intel Xeon)."]}}